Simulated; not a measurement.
{"material": "amorphous Ta₆₈Al₃₂ oxide", "nominal_atomic_percent": {"Al": 10.06, "O": 68.55, "Ta": 21.38}, "how_its_cells_were_made": "The learned potential PET-MAD-S 1.6 cooled 6 melts of about 102 atoms (starting temperature 4000 to 4400 K) at 88 to 98 K/ps, with its pressure corrected to DFT's, to 45% of their starting temperature, and then to 300 K in a few ps. VASP, in r²SCAN+rVV10 without spin, then relaxed each glass's atoms and volume at 0 K. Springs kept the hot anions from pairing. So fast a quench leaves more disorder than a real glass has, and the composition may really crystallise or unmix.", "cells": 6, "density": {"method": "The volume that VASP's r²SCAN+rVV10 gave after the learned potential's quench.", "known_error": "It was 4% from the measured density (root mean square) in 45 oxide glasses and dense films.", "g_per_cm3": 6.6}, "thermal_conductivity": {"method": "Calculated by the harmonic theory of Allen and Feldman, in r²SCAN+rVV10 without spin, by our plane-wave PAW DFT code. That relaxed each cell's atoms again at its volume, to 0.003 eV/Å, and found its force constants by perturbation theory, at 500 eV and Γ. They were interpolated to 4×4×4 wavevectors, with the long-ranged forces of the Born charges. A mode's diffusivity sums its couplings to the others by the heat flux, and we gave that sum's delta function a Gaussian's standard deviation of 1.2 meV, which is four spacings of the lower half of the modes. The modes have Bose–Einstein statistics, and the structure is frozen at every temperature. Anharmonicity, the long free paths of sound waves, any electrons' heat and a film's interfaces are left out.", "known_error": "It usually reads low, and it failed its check on films. For about 55 bulk oxide glasses at room temperature, it gave a median 0.8 of the measured value, and 0.65 to 1.1 for eight in ten. About a quarter of those were measured as diffusivities, which we multiplied by our own heat capacities. For 19 oxide and nitride films the median was 0.8 too, but that range was 0.5 to 1.6, and it predicted the changes between one laboratory's films no better than assuming none. In–Zn and In–Ga–Zn oxides read 0.45 to 0.75, and no oxide of Hf or Zr could be checked. Other temperatures are nearly unchecked, and the cold values can be much lower still, as Si₃N₄'s was at 100 K.", "numerical_tests": "In tests on three to fourteen oxide cells each, other k-points, a higher cutoff or HSE06 moved the value at 300 K by under 2%. Twice the atoms moved Al₂O₃'s by 2%, and SiO₂'s by −1 ± 8%. VASP's force constants, with our own sum, agreed within 3% in two cells.", "cautions": ["Some of these results are doubtful; see the notes after them."], "at_300_k_w_per_m_k": 0.716, "its_standard_error_over_the_cells": 0.02, "by_cell_at_300_k_w_per_m_k": {"1": 0.692, "2": 0.774, "3": 0.719, "4": 0.673, "5": 0.745, "6": 0.69}, "thermal_diffusivity_at_300_k_mm2_per_s": 0.32, "by_temperature_w_per_m_k": {"100 K": 0.358, "150 K": 0.49, "200 K": 0.588, "250 K": 0.66, "300 K": 0.716, "400 K": 0.789, "500 K": 0.833, "600 K": 0.861}, "notes_on_the_results": {"cautions": ["In cells 5 and 6, some interpolated modes away from Γ are imaginary, and are left out."]}}, "minimum_thermal_conductivity": {"method": "Cahill and Pohl's formula, for comparison, with the speeds of sound from Voigt's averages of VASP's r²SCAN+rVV10 elastic constants. For those a learned potential proposed how the ions follow a strain.", "known_error": "For about 75 oxides and nitrides, the value at 300 K was a median 1.0 times the measured one, and 0.7 to 1.6 for eight in ten. Such cells' Young's moduli average about a fifth under the measured ones, so the speeds are probably a tenth low.", "longitudinal_and_transverse_speeds_km_per_s": [4.3, 2.4], "at_300_k_w_per_m_k": 0.84, "at_high_temperature_w_per_m_k": 0.91}, "thermodynamics": {"method": "Our harmonic sums over the same r²SCAN+rVV10 modes of our DFT code, at constant volume.", "known_error": "They weren't checked against measurements. They leave out anharmonicity, expansion, the glass transition and the configurational entropy.", "heat_capacity_j_per_g_k": {"100 K": 0.137, "150 K": 0.206, "200 K": 0.261, "250 K": 0.305, "300 K": 0.338, "400 K": 0.383, "500 K": 0.411, "600 K": 0.428}, "vibrational_entropy_at_300_k_j_per_k_and_mole_of_atoms": 18.6, "zero_point_energy_mev_per_atom": 77.0}, "vibrations": {"method": "Our sums over the same harmonic r²SCAN+rVV10 modes and Allen–Feldman diffusivities of our DFT code, with the cells pooled. A participation ratio is 1 where all atoms share a mode's energy equally.", "known_error": "They weren't checked against measurements. In four cells of various glasses, VASP's wavenumbers agreed within about 5 cm⁻¹ (root mean square). So small a cell describes the lowest band poorly, and overstates a localised mode's participation ratio.", "columns": ["per cent of the modes", "their mean diffusivity in mm²/s", "per cent of the conductivity at 300 K", "their mean participation ratio at Γ", "per cent of the infrared intensity at Γ, by the Born charges of every cell"], "by_wavenumber_per_cm": {"0 to 100": [9.4, 0.542, 22.1, 0.22, 0.6], "100 to 200": [15.8, 0.345, 22.9, 0.33, 3.6], "200 to 300": [15.6, 0.331, 20.1, 0.41, 10.3], "300 to 400": [13.6, 0.3, 14.3, 0.37, 10.9], "400 to 500": [11.6, 0.201, 7.1, 0.29, 10.5], "500 to 600": [9.0, 0.176, 4.0, 0.21, 15.9], "600 to 700": [7.9, 0.221, 3.6, 0.2, 21.5], "700 to 800": [6.6, 0.265, 2.9, 0.21, 15.9], "800 to 900": [4.7, 0.319, 1.9, 0.2, 6.6], "900 to 1000": [5.0, 0.222, 1.1, 0.16, 3.8], "1000 to 1100": [0.8, 0.099, 0.1, 0.06, 0.5]}}, "dielectric_response": {"method": "Perturbation theory in r²SCAN+rVV10 by our DFT code, on a shifted 2×2×2 mesh, with the ions' part from the harmonic modes at Γ. One soft mode can dominate that part in a cell, so these are medians over every cell.", "known_error": "These weren't themselves checked against measurements. In 356 oxide cells both constants were a median 2% above those of a method in VASP, whose static constant erred by about 25% against measured oxides. That one was 1.6 to 1.8 times too high for five of nine films with much La or Zr, and only 0.4 to 0.6 of the four highest measured constants, those of Nb₂O₅, SrTa₂O₆, LaLuO₃ and a bismuth borate.", "electronic_dielectric_constant": 3.85, "static_dielectric_constant": 15.9, "mean_born_charges_e": {"Al": 3.18, "O": -2.27, "Ta": 5.8}}, "run_times": ["r²SCAN+rVV10 relaxation, perturbation theory with a field and Allen–Feldman sums in our DFT code, 6 runs (101 to 102 atoms): 517 to 659 s each on 16 vCPUs (AMD EPYC, Intel Xeon)."]}